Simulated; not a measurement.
{"formula": "Ca2Pd3SnGe4", "space_group": "P-4m2", "property": "electric field gradients and quadrupole couplings", "method": {"name": "r²SCAN", "program": "our DFT code", "known_error": "In our tests on 74 crystals, 83 quadrupole couplings of various elements lay typically 10% from the measured ones, and within 25% four times in five, though small ones can be far off."}, "notes": ["The gradients are for atoms at rest. Vzz is the tensor's principal value of largest size. A coupling is the size of eQVzz/h, for the isotope's tabulated quadrupole moment Q (Stone, IAEA, INDC(NDS)-0833, 2021). A site's number counts its element's sites in the structure's order.", "Spin–orbit coupling is left out, which can move the gradients at and beside Sn. In our tests it moved some heavy elements' by next to nothing, and Bi's in Bi₂Se₃ by over half."], "caution": "Some of these results are doubtful; see the notes after them.", "values": {"sites": {"Ca": {"Vzz_1e21_V_per_m2": 1.83, "asymmetry": 0.15, "Vzz_axis": "along c", "isotope": "43Ca", "quadrupole_coupling_size_MHz": 1.81, "highest_NQR_line_MHz": 0.386}, "Pd1": {"Vzz_1e21_V_per_m2": -3.38, "asymmetry": 0.0, "isotope": "105Pd", "quadrupole_coupling_size_MHz": 54.0, "highest_NQR_line_MHz": 16.2}, "Pd2": {"Vzz_1e21_V_per_m2": -3.3, "asymmetry": 0.51, "isotope": "105Pd", "quadrupole_coupling_size_MHz": 52.7, "highest_NQR_line_MHz": 15.1}, "Sn": {"Vzz_1e21_V_per_m2": -6.61, "asymmetry": 0.0}, "Ge1": {"Vzz_1e21_V_per_m2": -8.49, "asymmetry": 0.0, "isotope": "73Ge", "quadrupole_coupling_size_MHz": 40.3, "highest_NQR_line_MHz": 6.71}, "Ge2": {"Vzz_1e21_V_per_m2": -8.25, "asymmetry": 0.0, "isotope": "73Ge", "quadrupole_coupling_size_MHz": 39.1, "highest_NQR_line_MHz": 6.51}, "Ge3": {"Vzz_1e21_V_per_m2": 4.45, "asymmetry": 0.04, "isotope": "73Ge", "quadrupole_coupling_size_MHz": 21.1, "highest_NQR_line_MHz": 3.51}}}, "structure": {"cell": {"a": 4.202, "c": 11.183}, "sites": [["Ca", "2g", 0, 0.5, 0.2609], ["Pd", "1a", 0, 0, 0], ["Pd", "2g", 0, 0.5, 0.6281], ["Sn", "1b", 0.5, 0.5, 0], ["Ge", "1c", 0.5, 0.5, 0.5], ["Ge", "1d", 0, 0, 0.5], ["Ge", "2g", 0, 0.5, 0.8456]], "relaxed_in": "r²SCAN", "starting_structure": "a calculated one from the Alexandria database"}, "ground_state": {"method": "r²SCAN", "program": "our DFT code", "energy_above_hull_meV_per_atom": 59, "magnetic_order": "none"}, "notes_on_the_results": {"notes": ["The gradient at Pd1 and Pd2 is what is left of large parts that cancel. In our repeats of gradients over 0.3 × 10²¹ V/m² that passed our other checks, our DFT code's and VASP's sizes differed by over a quarter at 3 of 36 sites of Pd and 12 of 55 of Pt.", "At Pd1, Pd2, Sn, Ge1, Ge2 and Ge3, a coarser mesh of k-points may change the gradient by up to a quarter, or by 0.04 × 10²¹ V/m² where it is small."]}, "run_times": {"this_property": ["Our DFT code, r²SCAN single point with electric field gradients, 2 runs (10 atoms): 17 s (968 k-points) and 36 s (1,960 k-points) on 16 vCPUs."]}}